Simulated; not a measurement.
{"formula": "BaPd3Si2", "space_group": "C2/m", "property": "optical response and colour of a metal", "method": {"name": "r²SCAN", "program": "dft", "known_error": "In our tests on 21 metals, its reflectance near 633 nm missed the measured one by 4 percentage points in the median, but by 19 to 28 in copper, TiN and AuAl₂, and in an earlier test by 38 in VN."}, "notes": ["The spectrum is that of independent particles, without local fields or spin–orbit coupling. The free electrons' damping isn't calculated, but taken as 0.1 eV. The transitions between bands are smeared by 0.1 eV, and their lifetimes, which would smooth peaks and dips, are left out.", "A reflectance is a flat surface's at normal incidence, and the colour is that of its mirror reflection in daylight. They and ε are means over polarisations. The film is free-standing and has that mean ε, and the sunlight is AM1.5G. The sphere is far smaller than the wavelength, and a value for a range is a mean over photon energy.", "The lowest plasmon is taken as the first energy at which ε₁ rises through zero with an ε₂ under 2, or under 5 if that zero is sharp. The strongest peak of energy loss can lie far higher. Over 8 eV ε₁ often grazes zero, so the plasmon can be many eV wide, and another zero could have counted. Its energy hasn't been tested against measurement."], "structure": {"cell": {"a": 15.189, "b": 4.162, "c": 7.806, "beta": 111.85}, "sites": [["Ba", "4i", 0.1671, 0, 0.0741], ["Pd", "4i", 0.0312, 0, 0.3374], ["Pd", "4i", 0.3207, 0, 0.5783], ["Pd", "4i", 0.4054, 0, 0.3255], ["Si", "4i", 0.1671, 0, 0.6111], ["Si", "4i", 0.4835, 0, 0.8336]], "relaxed_in": "r²SCAN", "starting_structure": "a calculated one from the Alexandria database"}, "values": {"unscreened_plasma_energy_of_free_electrons_eV": 3.42, "least_unscreened_plasma_energy_over_polarisations_eV": 2.48, "polarisation_of_plasmon_and_onset": "in the direction in which the crystal conducts best", "lowest_plasmon_eV": 12.3, "interband_onset_eV": null, "reflectance_percent": {"450 nm": 43, "550 nm": 53, "633 nm": 60, "650 nm": 62}, "permittivity_at_633_nm": {"ε1": -6.9, "ε2": 11}, "interband_ε2": {"0.5 eV": 82, "0.75 eV": 57, "1 eV": 39, "1.25 eV": 29, "1.5 eV": 21, "2 eV": 11, "3 eV": 7.1, "5 eV": 5.5}, "plasmonic_quality_−ε1/ε2_at_633_nm": 0.63, "colour_CIELAB": {"L*": 79, "a*": 1, "b*": 11, "C*": 11}, "sunlight_absorbed_by_an_opaque_piece_percent": 38, "daylight_through_a_10_nm_film_percent": 40, "width_of_hyperbolic_range_eV": 0.0, "absorption_of_a_small_sphere_in_water_um2_per_um3": {"400 to 700 nm": 28, "700 to 1350 nm": 5.3}, "mean_interband_ε2_from_800_to_2500_nm": 43}, "ground_state": {"method": "r²SCAN", "program": "dft", "energy_above_hull_meV_per_atom": 60, "magnetic_order": "none"}, "notes_on_the_results": {"notes": ["The free electrons' plasma energy is 3.42 eV (4.3 along b, 3.2 at 19° from c and 2.5 at 41° from a). The plasmon is given for light polarised in the direction in which the crystal conducts best. That polarisation's ε₁ first rises through zero at 3.10 eV, but with an ε₂ of 7.0 that is too damped to count as a plasmon. The lowest zero that is sharp, or has little loss, is the plasmon at 12.30 eV.", "For light polarised in the direction in which the crystal conducts best, the ε₂ of the transitions between bands is already over 1 at 0.3 eV, the lowest energy that is looked at, so no onset is given. A clear window, in which it stays under 1 just above the plasmon, is looked for only where the plasmon lies under 5 eV.", "At 633 nm, by axis, ε is −11 + 11i at 17° from a, −9.1 + 10i along b and −0.62 + 12i at 39° from c. Depending on the polarisation, the reflectance runs from 46 to 69%, a contrast of 23 points.", "The absorption of a small sphere of it in water has no strong, clear peak between 0.5 and 5 eV, but rises to 63 μm² per μm³ by 5 eV. The sphere's plasmon needs ε₁ near −3.5 and a small ε₂.", "From 6.07 eV to 7.15 eV, ε₁ is negative for one polarisation and positive for another, and that is the widest of several such stretches. But to count as hyperbolic it has to be larger in size than ε₂ in both, and no such range is 0.05 eV wide. Within that stretch it comes nearest at 6.64 eV, where ε is −0.31 + 4.8i nearly perpendicular to the ab plane and 0.58 + 4.8i along b."]}, "run_times": {"this_property": ["r²SCAN single point with independent-particle optics (12 atoms, 288 k-points, 181 bands, k·p interpolation between the k-points): 77 s on 16 vCPUs (AMD EPYC)."]}}